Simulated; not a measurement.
{"formula": "CdZn(SeCN)4", "space_group": "I-4", "property": "effective masses", "method": {"name": "r²SCAN without spin–orbit coupling or phonons, as the bare bands' conductivity masses, averaged over each edge's carriers at 300 K", "program": "The DFT code and BoltzTraP2 26.3.1", "known_error": "We have no test on bands as narrow as its holes', whose masses depend strongly on the functional, and whose real carriers often hop as small polarons, while in our tests the electrons' masses of 12 semiconductors were 8% off HSE06's."}, "notes": ["A carrier's mass is the harmonic mean over directions.", "The distance to the next band is the least at one k-point, among the states within 0.1 eV of the edge.", "Coordinates of k are in the reciprocal axes of the conventional cell.", "The remaining notes are on the crystal's structure and ground state.", "The gap in r²SCAN is typically 20 to 30% too narrow, by our tests."], "structure": {"cell": {"a": 11.307, "c": 4.833}, "sites": [["Cd", "2a", 0, 0, 0], ["Zn", "2c", 0, 0.5, 0.25], ["C", "8g", 0.0686, 0.283, 0.8901], ["N", "8g", 0.0408, 0.365, 0.0195], ["Se", "8g", 0.1151, 0.1587, 0.6856]], "relaxed_in": "r²SCAN", "starting_structure": "a measured one from the Crystallography Open Database"}, "values": {"electron_mass_mₑ": 1.5, "electron_masses_by_direction_mₑ": {"in the ab plane": 1.6, "along c": 1.4}, "electron_density_of_states_mass_mₑ": 1.4, "effective_density_of_conduction_states_at_300_K_per_cm3": 4.3e+19, "conduction_bottom_at": "Γ", "distance_to_the_next_conduction_band_eV": 0.73, "hole_mass_mₑ": 6.6, "hole_masses_by_direction_mₑ": {"in the ab plane": 9.7, "along c": 4.1}, "hole_density_of_states_mass_mₑ": 11, "effective_density_of_valence_states_at_300_K_per_cm3": 9.2e+20, "valence_top_at": "zone-boundary point k = (0.5, 0, 0.5)", "distance_to_the_next_valence_band_eV": 0.01}, "ground_state": {"method": "r²SCAN", "program": "dft", "energy_above_hull_meV_per_atom": 346, "magnetic_order": "none"}, "run_times": {"this_property": ["r²SCAN single point with band energies (14 atoms, 45 k-points, bands at 28 k-points): 26 s on 4 vCPUs (AMD EPYC).", "r²SCAN single point with band energies, 4 runs (14 atoms, 45 k-points): from 11 s (bands at 163 k-points) to 29 s (bands at 320 k-points) on 16 vCPUs (AMD EPYC), summing to 90 s.", "BoltzTraP2, band interpolation and Boltzmann transport (14 atoms, 5 bands, 339 irreducible k-points): 4 s on 4 vCPUs (Intel Xeon).", "Together these used 26 vCPU-minutes."]}}